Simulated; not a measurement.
{"formula": "HgCd3Se4", "space_group": "P-43m", "property": "surface energy and band edges", "of": {"face": "(2 1 1)", "terminations": ["half a plane of Cd2Se2, with HgCdSe2 at 1.26 Å beneath it as cut", "half a plane of Cd2Se2, with HgCdSe2 at 1.24 Å beneath it as cut"]}, "method": {"name": "r²SCAN+rVV10 on a slab", "program": "dft"}, "notes": ["The cut leaves half of one plane on each side, and a face that ends in a whole plane can have very different values.", "The cut breaks 6.6 Cd–Se (2.64 Å) and 2.2 Hg–Se (2.66 Å) bonds per nm², for the two new faces together.", "The slab's two sides differ, so its energy and stress are their means, and any pair of numbers is in the order of the terminations.", "The slab is bare and stoichiometric. A learned potential (PET-OMat) chose its cut.", "The values leave out spin–orbit coupling.", "The remaining notes are on the crystal's structure and ground state.", "Without spin–orbit coupling, a narrow gap in r²SCAN+rVV10 of a compound of Sb, Te, Hg or Tl can be too wide as well as too narrow.", "With spin–orbit coupling a gap in r²SCAN+rVV10 is usually too narrow, so it needn't be nearer the real one than the gap without."], "caution": "Some of these results are doubtful; see the notes after them.", "structure": {"cell": {"a": 6.112}, "sites": [["Hg", "1a", 0, 0, 0], ["Cd", "3c", 0, 0.5, 0.5], ["Se", "4e", 0.2516, 0.2516, 0.2516]], "relaxed_in": "r²SCAN+rVV10", "starting_structure": "a calculated one from the Alexandria database", "slab": {"atoms": 64, "thickness_A": 20.0, "surface_cell": {"a": 8.64, "b": 10.59, "gamma": 90.0}}}, "values": {"mean_surface_energy_J_per_m2": null, "ionisation_energy_eV": null, "electron_affinity_eV": null}, "ground_state": {"method": "r²SCAN+rVV10", "program": "dft", "energy_above_hull_meV_per_atom": 9, "magnetic_order": "none"}, "notes_on_the_results": {"notes": ["As cut, the slab has an electric field inside, from a polar cut or from charge that passes between its sides, and it wasn't relaxed. Another termination of this face needn't have one. Such a field tilts a slab's levels, and makes its energy depend on its thickness. So its figures are unreliable, and none is given as a value."], "on_the_method": {"known_error": "None applies, since it gives no value."}}, "run_times": {"this_property": ["The learned potential PET-OMat, first guess at the structure, which DFT may not use (8 atoms): 12 s on 4 vCPUs (Intel Xeon).", "The learned potential PET-OMat, screening and relaxations of candidate slabs, 4 runs (at most 128 atoms): from 32 s (1 face) to 2.4 min (9 faces) on 16 vCPUs, summing to 5.6 min.", "r²SCAN+rVV10 single point, 12 runs: from 28 s (32 atoms, 25 k-points, cell with vacuum) to 7.6 min (128 atoms, 21 k-points, cell with vacuum) on 16 vCPUs (AMD EPYC), summing to 30 min.", "r²SCAN+rVV10 single point, 9 runs: from 10 s (8 atoms, 160 k-points) to 4.2 min (8 atoms, 1,092 k-points) on 4 vCPUs, summing to 12 min.", "r²SCAN+rVV10 relaxation in a fixed cell, 4 runs (cell with vacuum): from 44 s (24 atoms, 12 k-points, 4 steps) to 2.7 min (48 atoms, 8 k-points, 6 steps) on 16 vCPUs (AMD EPYC), summing to 5.6 min.", "r²SCAN+rVV10 relaxation in a fixed cell (24 atoms, 16 k-points, cell with vacuum, 5 steps): 5 s on one H100 GPU.", "r²SCAN+rVV10 single point with band energies, 2 runs (cell with vacuum): 47 s (32 atoms, 25 k-points, bands at 13 k-points) and 97 s (40 atoms, 20 k-points, bands at 16 k-points) on 16 vCPUs (AMD EPYC).", "r²SCAN+rVV10 single point with band energies (8 atoms, 5×5×5 k-mesh, bands at 1 k-point): 9 s on 4 vCPUs (AMD EPYC).", "HSE06 single point (8 atoms, 5×5×5 k-mesh): 29 s on 16 vCPUs (Intel Xeon).", "HSE06 single point, 2 runs (24 atoms, cell with vacuum): 9.8 min (6 k-points) and 10 min (9 k-points) on 16 vCPUs (AMD EPYC).", "Together these used 18 vCPU-hours and 5 s of an H100.", "These runs were for 5 cuts of its faces together."]}}